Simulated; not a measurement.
{"material": "amorphous SiO₂/largely crystalline HfO₂ with an oxide layer of 50% Ge and 50% La", "family": "dipole layers between amorphous silica and largely crystalline hafnia", "design": {"dopant": "Ge", "codopant": "La", "share": 50}, "added_cations_1e14_per_cm2": {"Ge": 3.63, "La": 3.63}, "method": "Learned potentials made this structure. NEP89 quenched the two films, and PET-MAD relaxed them, and then, with every mass set to 25 u, melted the middle of the stack at 5000 K, held it at 3200 K for 4.5 ps, cooled it to 1400 K in 9 ps and then to 100 K, and relaxed it. r²SCAN at 500 eV (PAW, Γ point, dipole correction) then relaxed it for up to 12 steps, towards 0.12 eV/Å. Atoms tagged 0 stayed where the potentials put them, and those tagged 2 moved as one body. The undoped stacks' and crystalline oxides' values were calculated beforehand in the DFT code, with the same PAW files. A threshold shift is the vacuum step of a blank, which is the same stack with a layer of HfO₂, less this stack's.", "check_against_measurements": "This method missed its check: for six elements, differences between mean shifts were 0.32 V off, where 0.25 was allowed and predicting no change gives 0.44. That supports a large change's direction, and not its size. The other quantities are unchecked. No measured shift was compared for Ge.", "limits": "There is no silicon channel, gate metal or fixed charge, and the layer was put at the interface by hand. The potentials have no explicit long-range electrostatics. PET-MAD's energies favour large dipoles more than r²SCAN's do, so it probably exaggerates differences between layers. The slab's free faces can set its gap. The melt's height is fixed by an assumed volume for each oxide, which the added thickness mostly repeats.", "note": "This is one small glass. Its step scatters from glass to glass by 0.6 to 1.2 V, depending on the layer, so only the mean of many is a prediction. A state's shares are as the DFT code divides it among the atoms, and another division would give other shares.", "zero_of_the_shifts": "The blank only adds HfO₂ to HfO₂, which should shift nothing, yet its vacuum step lies 0.26 ± 0.05 V from that of the stack with no layer, for an unknown cause. So the zero of these shifts is unsure by about that much, and those from the blank were mostly more negative than the measured ones.", "threshold_shift_of_all_cells_V": {"mean": -0.325, "standard_error": 0.071, "cells": 128, "mean_from_the_stack_with_no_layer": -0.06}, "r2SCAN": {"vacuum_step_hafnia_less_silica_eV": -0.507, "slab_gap_eV": 3.615, "highest_filled_state_shares": {"O": 0.95, "Si": 0.0, "Hf": 0.05, "La": 0.0, "Ge": 0.0}, "lowest_empty_state_shares": {"O": 0.57, "Si": 0.05, "Hf": 0.04, "La": 0.14, "Ge": 0.2}, "threshold_shift_V": -1.086, "largest_force_left_eV_per_angstrom": 0.634, "dopants": {"Ge": {"effective_coordination_number": 3.98, "oxygen_bond_angstrom": 1.748, "share_of_its_oxygens_on_Si": 0.38, "share_of_its_oxygens_on_Hf": 0.31}, "La": {"effective_coordination_number": 5.83, "oxygen_bond_angstrom": 2.496, "share_of_its_oxygens_on_Si": 0.45, "share_of_its_oxygens_on_Hf": 0.5}}, "Si_O_Si_bridges": 42, "oxygens_on_one_Si": 13, "O_O_bonds": 0}, "structure_from_the_learned_potentials": {"cell_angstrom": [10.5, 10.5, 29.0], "elements": "O O O Si O Si O Si O O O Si Si O Si O Si O O Si O O O Si Si O O O Si Si O Si O Si O Si O Si O Si O O Si O Si O O O O Si O O O O O O O O O O Si O Si O Si O O O O O Si O O O O O Hf O Hf Hf Hf Hf O O O O Hf O O Hf O O Hf O O Hf O O Hf O O O Hf O O O O Hf O Hf Hf O O O Hf O Hf O Hf O Hf O O Hf O O O O O O O O O O Hf Hf O Hf O Hf O O Hf O La O O O La La O La O O O O Ge O Ge O Ge O Ge O O O", "tags": "0001011001011100000101101101110001101010100110110100101011000011010100011111211122112121222222122211211121212212221112121112222121121121221221121111111111111111111111", "positions_angstrom": [[5.747, 2.725, 7.459], [1.735, 3.892, 5.49], [0.318, 4.396, 7.637], [6.403, 2.894, 8.893], [6.294, 5.914, 7.319], [4.269, 2.226, 10.839], [0.704, 4.231, 10.507], [0.259, 4.372, 6.01], [9.318, 0.576, 5.229], [9.401, 4.102, 12.582], [5.131, 6.697, 5.223], [1.357, 7.71, 12.014], [0.377, 5.197, 9.154], [2.242, 0.523, 13.558], [8.843, 1.992, 5.889], [10.344, 5.91, 5.606], [7.461, 5.685, 8.421], [9.013, 8.357, 5.869], [1.593, 8.544, 7.593], [6.362, 0.228, 10.25], [6.5, 4.325, 5.268], [5.841, 9.375, 9.483], [0.951, 8.637, 13.258], [5.953, 2.95, 5.87], [1.837, 7.907, 9.124], [7.59, 10.456, 11.25], [3.918, 0.04, 8.456], [9.626, 6.003, 9.92], [0.26, 4.758, 12.093], [4.424, 9.018, 8.74], [9.634, 3.344, 5.399], [9.035, 6.769, 6.071], [1.346, 0.962, 8.261], [1.632, 4.569, 14.758], [3.984, 2.928, 12.283], [6.416, 5.857, 5.69], [1.044, 8.326, 10.513], [2.049, 9.017, 6.11], [8.079, 9.334, 13.777], [10.226, 0.905, 8.292], [7.216, 6.61, 9.729], [4.352, 7.884, 7.562], [3.193, 3.701, 6.218], [1.551, 6.31, 8.938], [8.548, 7.099, 10.55], [0.735, 9.336, 5.253], [3.311, 8.331, 9.672], [5.223, 3.232, 9.967], [9.304, 1.963, 7.458], [9.164, 10.154, 10.901], [8.743, 6.346, 7.643], [9.842, 10.011, 7.565], [1.422, 4.093, 13.119], [4.4, 3.028, 5.305], [9.006, 8.635, 10.285], [3.531, 5.275, 6.7], [6.92, 1.406, 9.273], [2.839, 1.791, 10.343], [7.236, 1.981, 5.554], [2.794, 10.474, 6.218], [9.833, 9.723, 5.965], [7.792, 6.409, 5.115], [1.264, 9.911, 14.205], [10.131, 0.041, 12.089], [3.943, 6.858, 6.326], [9.73, 0.792, 9.815], [7.516, 4.09, 8.738], [0.498, 6.354, 12.169], [2.828, 7.73, 5.512], [3.059, 2.506, 7.341], [2.815, 0.906, 7.57], [5.204, 0.894, 11.214], [2.263, 8.091, 20.197], [0.721, 2.042, 17.828], [2.095, 3.716, 16.167], [8.503, 9.935, 16.572], [0.544, 5.568, 23.454], [5.703, 8.435, 12.644], [0.289, 3.926, 17.364], [7.278, 3.632, 18.539], [2.295, 8.233, 22.35], [7.543, 5.569, 23.454], [9.964, 0.011, 19.864], [8.836, 3.75, 17.227], [7.544, 6.821, 21.871], [5.852, 2.868, 20.117], [9.293, 8.232, 22.352], [1.115, 7.472, 17.726], [7.541, 4.097, 22.067], [5.79, 2.981, 22.356], [0.542, 9.347, 22.067], [9.292, 4.421, 23.882], [7.544, 0.316, 23.46], [7.541, 1.57, 21.879], [2.317, 2.741, 20.306], [0.543, 0.316, 23.461], [5.798, 9.669, 23.882], [2.293, 4.419, 23.884], [6.805, 10.131, 17.588], [3.752, 2.823, 17.997], [7.546, 9.35, 22.063], [2.519, 0.333, 19.231], [8.214, 0.801, 20.044], [5.067, 5.773, 12.523], [5.788, 1.613, 23.833], [5.532, 8.128, 20.212], [2.291, 6.861, 23.822], [0.625, 6.97, 19.582], [5.793, 6.864, 23.824], [4.042, 5.569, 23.452], [2.42, 7.47, 16.29], [4.04, 4.096, 22.064], [9.291, 9.668, 23.885], [9.294, 1.611, 23.833], [0.752, 1.477, 19.77], [7.527, 9.557, 19.347], [4.107, 1.909, 19.704], [2.29, 1.609, 23.835], [7.358, 7.396, 19.592], [5.79, 4.423, 23.878], [3.877, 9.059, 19.402], [4.176, 6.038, 16.671], [4.013, 7.76, 14.664], [2.291, 2.978, 22.359], [0.543, 6.82, 21.869], [4.043, 6.821, 21.869], [2.295, 9.667, 23.88], [7.832, 1.435, 14.673], [9.295, 6.862, 23.826], [6.112, 3.425, 13.842], [3.853, 8.475, 17.529], [0.543, 1.569, 21.877], [6.209, 3.919, 16.91], [6.728, 7.904, 17.682], [9.291, 2.981, 22.358], [5.499, 7.589, 16.171], [4.04, 1.57, 21.877], [5.796, 8.233, 22.35], [9.326, 7.677, 20.088], [4.045, 0.316, 23.46], [4.048, 9.349, 22.066], [9.313, 2.596, 20.138], [4.287, 3.936, 16.422], [0.543, 4.096, 22.067], [1.159, 1.74, 11.852], [0.007, 4.313, 15.287], [6.839, 6.895, 14.746], [8.191, 6.974, 12.146], [8.259, 3.831, 14.756], [5.559, 0.888, 14.058], [4.329, 1.958, 15.549], [2.621, 0.984, 16.739], [5.009, 0.221, 18.84], [7.452, 1.475, 18.31], [1.69, 6.169, 15.008], [2.936, 7.402, 12.08], [8.756, 10.463, 14.967], [3.537, 4.473, 14.487], [4.708, 4.22, 13.226], [0.554, 5.112, 18.909], [4.366, 7.316, 13.026], [5.727, 9.677, 15.864], [7.26, 7.863, 13.342], [1.934, 9.355, 15.598], [10.466, 0.265, 14.746], [7.343, 5.481, 19.178]]}, "structure_after_r2SCAN": {"cell_angstrom": [10.5, 10.5, 29.0], "elements": "O O O Si O Si O Si O O O Si Si O Si O Si O O Si O O O Si Si O O O Si Si O Si O Si O Si O Si O Si O O Si O Si O O O O Si O O O O O O O O O O Si O Si O Si O O O O O Si O O O O O Hf O Hf Hf Hf Hf O O O O Hf O O Hf O O Hf O O Hf O O Hf O O O Hf O O O O Hf O Hf Hf O O O Hf O Hf O Hf O Hf O O Hf O O O O O O O O O O Hf Hf O Hf O Hf O O Hf O La O O O La La O La O O O O Ge O Ge O Ge O Ge O O O", "tags": "0001011001011100000101101101110001101010100110110100101011000011010100011111211122112121222222122211211121212212221112121112222121121121221221121111111111111111111111", "positions_angstrom": [[5.747, 2.725, 7.459], [1.735, 3.892, 5.49], [0.318, 4.396, 7.637], [6.441, 2.853, 8.881], [6.294, 5.914, 7.319], [4.372, 1.998, 10.88], [1.07, 4.194, 10.33], [0.259, 4.372, 6.01], [9.318, 0.576, 5.229], [10.13, 3.547, 12.489], [5.131, 6.697, 5.223], [1.622, 7.423, 11.987], [0.582, 5.164, 9.097], [2.884, 0.06, 13.675], [8.843, 1.992, 5.889], [10.344, 5.91, 5.606], [7.461, 5.685, 8.421], [9.013, 8.357, 5.869], [1.593, 8.544, 7.593], [6.484, 0.113, 10.051], [6.5, 4.325, 5.268], [5.986, 9.305, 9.214], [1.298, 8.373, 13.235], [5.953, 2.95, 5.87], [1.928, 7.868, 9.104], [7.649, 10.361, 11.135], [3.918, 0.04, 8.456], [9.835, 5.95, 9.828], [0.842, 4.467, 11.973], [4.468, 9.029, 8.696], [9.634, 3.344, 5.399], [9.035, 6.769, 6.071], [1.346, 0.962, 8.261], [2.314, 4.175, 14.646], [4.634, 2.48, 12.408], [6.416, 5.857, 5.69], [1.162, 8.101, 10.549], [2.049, 9.017, 6.11], [8.13, 9.231, 13.566], [10.226, 0.905, 8.292], [7.353, 6.571, 9.76], [4.352, 7.884, 7.562], [3.193, 3.701, 6.218], [1.736, 6.284, 8.798], [8.777, 7.025, 10.445], [0.735, 9.336, 5.253], [3.371, 8.384, 9.671], [5.245, 3.056, 9.966], [9.304, 1.963, 7.458], [9.249, 10.07, 10.849], [8.743, 6.346, 7.643], [9.842, 10.011, 7.565], [2.128, 3.911, 12.876], [4.4, 3.028, 5.305], [9.14, 8.584, 10.159], [3.531, 5.275, 6.7], [7.024, 1.364, 9.168], [2.843, 1.742, 10.641], [7.236, 1.981, 5.554], [2.794, 10.474, 6.218], [9.833, 9.723, 5.965], [7.792, 6.409, 5.115], [1.837, 9.492, 14.278], [10.124, -0.147, 12.13], [3.943, 6.858, 6.326], [9.776, 0.737, 9.819], [7.516, 4.09, 8.738], [0.768, 6.068, 12.18], [2.828, 7.73, 5.512], [3.059, 2.506, 7.341], [2.815, 0.906, 7.57], [5.242, 0.588, 10.981], [3.149, 7.344, 20.018], [1.701, 1.358, 17.661], [2.832, 3.787, 16.342], [9.093, 9.431, 16.117], [1.452, 4.874, 23.277], [5.974, 8.121, 12.443], [1.108, 3.177, 17.272], [8.018, 3.089, 18.311], [3.204, 7.538, 22.173], [8.451, 4.875, 23.277], [10.828, -0.651, 19.644], [9.592, 3.223, 17.012], [8.453, 6.127, 21.694], [6.732, 2.241, 19.928], [10.202, 7.538, 22.176], [1.712, 6.822, 17.634], [8.45, 3.403, 21.89], [6.699, 2.287, 22.18], [1.451, 8.653, 21.89], [10.2, 3.727, 23.705], [8.453, -0.378, 23.283], [8.45, 0.876, 21.702], [3.205, 2.097, 20.131], [1.452, -0.379, 23.284], [6.706, 8.975, 23.705], [3.202, 3.725, 23.707], [7.589, 9.593, 17.387], [4.604, 2.112, 17.807], [8.454, 8.656, 21.886], [3.448, -0.379, 19.273], [9.114, 0.213, 19.814], [5.355, 5.453, 12.328], [6.697, 0.919, 23.656], [6.432, 7.513, 20.048], [3.2, 6.167, 23.645], [1.43, 6.227, 19.489], [6.702, 6.17, 23.647], [4.95, 4.874, 23.276], [2.965, 6.859, 16.196], [4.948, 3.401, 21.887], [10.2, 8.973, 23.708], [10.203, 0.917, 23.656], [1.677, 0.76, 19.579], [8.412, 8.97, 19.084], [4.972, 1.284, 19.562], [3.199, 0.915, 23.658], [8.219, 6.845, 19.352], [6.699, 3.729, 23.702], [4.7, 8.395, 19.346], [4.825, 5.606, 16.527], [4.458, 7.341, 14.552], [3.2, 2.284, 22.182], [1.451, 6.126, 21.692], [4.952, 6.127, 21.692], [3.204, 8.972, 23.703], [8.472, 1.198, 14.402], [10.204, 6.168, 23.649], [6.732, 3.281, 13.745], [4.422, 8.005, 17.402], [1.451, 0.874, 21.7], [6.904, 3.478, 16.756], [7.399, 7.381, 17.46], [10.2, 2.286, 22.181], [6.027, 7.167, 16.061], [4.949, 0.875, 21.7], [6.704, 7.538, 22.173], [10.172, 7.027, 19.944], [4.954, -0.378, 23.283], [4.956, 8.654, 21.889], [10.265, 1.921, 19.955], [4.928, 3.397, 16.326], [1.452, 3.401, 21.89], [1.339, 1.437, 12.38], [0.889, 3.308, 15.033], [7.279, 6.604, 14.547], [8.587, 6.837, 12.048], [8.947, 3.493, 14.712], [6.193, 0.689, 13.665], [5.0, 1.598, 15.298], [3.997, -0.05, 16.645], [5.81, -0.403, 18.592], [8.29, 0.915, 18.094], [2.06, 5.77, 14.816], [3.211, 7.104, 11.943], [9.298, 10.149, 14.572], [4.064, 4.047, 14.424], [5.255, 3.936, 13.147], [1.283, 4.387, 18.827], [4.662, 6.997, 12.864], [6.148, 9.333, 15.855], [7.532, 7.636, 13.175], [2.395, 8.802, 15.634], [11.032, -0.03, 14.548], [8.19, 4.933, 18.931]]}, "run_times": ["melt and quench of 2 cells with the learned potential PET-MAD, 64 runs (166 atoms): 2,904 to 7,029 s each on 4 vCPUs (AMD EPYC, Intel Xeon).", "r²SCAN relaxation, 128 runs (166 atoms): 100 to 1,535 s each on 16 vCPUs (AMD EPYC, Intel Xeon).", "HSE06 single point, 4 runs (166 atoms): 404 to 807 s each on 16 vCPUs (AMD EPYC, Intel Xeon)."]}